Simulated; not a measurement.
{"formula": "CaC2", "space_group": "I4/mmm", "property": "electronic permittivity and Born charges", "method": {"name": "HSE06 perturbation theory, with the ions held, on the structure from r²SCAN", "program": "dft", "known_error": "In our tests of HSE06 on 19 crystals without moments, the electronic permittivity was typically 2% from the measured one, and at worst 35% too low."}, "notes": ["The indices and the reflectance, at normal incidence, hold well below the gap and above the vibrations, and the polarisability is by Clausius and Mossotti's relation. A single permittivity is a mean over directions, and the single index and the reflectance follow from the mean electronic permittivity. The principal indices are listed lowest first, and the birefringence is their spread.", "Tensors have x along a and y in the plane of a and b, and a Born tensor is that of the atom at its site's listed position, with a row for each direction of the field.", "The structure's stability wasn't tested in HSE06.", "The remaining notes are on the crystal's structure and ground state.", "The gap in r²SCAN is typically 20 to 30% too narrow, by our tests."], "structure": {"cell": {"a": 3.866, "c": 6.393}, "sites": [["Ca", "2a", 0, 0, 0], ["C", "4e", 0, 0, 0.4021]], "relaxed_in": "r²SCAN", "starting_structure": "a calculated one from the Materials Project"}, "values": {"electronic_permittivity": 3.56, "refractive_index": 1.89, "principal_refractive_indices": [1.81, 1.81, 2.032], "birefringence": 0.223, "reflectance_below_the_gap": 0.094, "electronic_polarisability_Å3_per_formula_unit": 5.25, "electronic_permittivity_tensor": [[3.28, 0, 0], [0, 3.28, 0], [0, 0, 4.13]], "born_charges_e": [{"site": "Ca", "mean": 2.22, "tensor": [[2.31, 0, 0], [0, 2.31, 0], [0, 0, 2.03]]}, {"site": "C", "mean": -1.11, "tensor": [[-1.15, 0, 0], [0, -1.15, 0], [0, 0, -1.01]]}]}, "measured": ["Measured: refractive index 1.75.", "Measured: refractive index 1.75 (tetragonal, at 589 nm, single value).", "Measured: refractive index 1.75 (tetragonal, at 589 nm, 298 K).", "Measured: size of the birefringence 0.05 (at 589 nm)."], "ground_state": {"method": "r²SCAN", "program": "dft", "energy_above_hull_meV_per_atom": 94, "magnetic_order": "none"}, "run_times": {"this_property": ["HSE06 single point (3 atoms, 5×5×5 k-mesh): 5 s on 16 vCPUs (AMD EPYC).", "HSE06 DFPT permittivity and Born charges with their ground state (3 atoms, 5×5×5 k-mesh, 6×6×6 k-mesh for the field's response in a reduced basis, 10×10×10 k-mesh for the sum of the electric susceptibility, 3×3×3 k-mesh for the exact exchange in that response): 53 s on 16 vCPUs (AMD EPYC).", "Together these used 15 vCPU-minutes."]}}